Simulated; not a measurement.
{"formula": "La3Ag2In", "space_group": "P-3m1", "property": "Bader charges", "method": {"name": "r²SCAN, with Bader's analysis of the density", "program": "our DFT code", "known_error": "In our tests on over 100 crystals, our DFT code's and VASP's mean charges of an element differed by 0.01 e in the median, and by about 0.3 e at most, in perchlorates, where our DFT code's match a calculation with all the electrons."}, "notes": ["Sites are numbered by element in the order of the structure's list, and are given only where an element's atoms differ by 0.05 e or more.", "A Bader charge is not an oxidation state: in a salt it's usually smaller, and in an alloy it also counts how the atoms share the space.", "Our own script averages the atoms' charges, and gives any maximum of the density on a bond between two like atoms of a non-metal or metalloid to those atoms.", "Electrons between the atoms, as in an electride, count as an atom's unless the density has a maximum there."], "caution": "The crystal's structure or ground state is in some doubt; see the notes after the results.", "structure": {"cell": {"a": 5.474, "c": 13.419}, "sites": [["La", "2c", 0, 0, 0.2422], ["La", "2d", "1/3", "2/3", 0.0741], ["La", "2d", "1/3", "2/3", 0.5808], ["Ag", "1a", 0, 0, 0], ["Ag", "1b", 0, 0, 0.5], ["Ag", "2d", "1/3", "2/3", 0.8274], ["In", "2d", "1/3", "2/3", 0.3279]], "relaxed_in": "r²SCAN", "starting_structure": "a calculated one from the Alexandria database"}, "values": {"mean_charges_e": {"La": 1.28, "Ag": -1.22, "In": -1.38}, "charges_of_unlike_sites_e": {"Ag1": -1.42, "Ag2": -1.1, "Ag3": -1.19}, "mean_basin_volumes_Å3": {"La": 25.6, "Ag": 30.8, "In": 35.7}}, "ground_state": {"method": "r²SCAN", "program": "our DFT code", "energy_above_hull_meV_per_atom": 16, "magnetic_order": "ferromagnetic", "kind_of_order_is_decided_in_this_method": false}, "notes_on_the_results": {"notes": ["The remaining notes are on the crystal's structure and ground state.", "The magnetic order is undecided, since the lowest states are too close to rank with confidence. DFT often gives a metal weak moments that the real one lacks, so this one's may not be real."]}, "run_times": {"this_property": ["Our DFT code, r²SCAN single point with Bader charges (12 atoms, 243 k-points, spin-polarised): 43 s on 16 vCPUs (Intel Xeon)."]}}